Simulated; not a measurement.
{"formula": "Cu2InGaS4", "space_group": "I-4", "property": "point defect", "of": {"defect": "N on S's site"}, "method": {"name": "r²SCAN supercell at one k-point, searched from several starting structures in PBEsol, corrected for its size, and set against HSE06's band edges", "program": "VASP 6.6.1, with our DFT code for the band edges and the permittivity, and pydefect 0.10.1 for the correction", "known_error": "Twenty-four acceptors' levels were 0.26 eV from measured ones on average, and mostly too deep; formation energies were 0.5 eV off for Schottky and Frenkel pairs, nearly all in halides, and a like calculation of neutral oxygen vacancies was 0.8 eV off."}, "notes": ["Charges from +1 to −1 were calculated, in a supercell of 48 atoms whose images lie 10.1 Å apart. There, at one mean-value k-point, away from Γ, VASP relaxed seven defect structures with PBEsol, and then, with r²SCAN, the best at each charge that the defect held. A relaxation stops, often at its first step in the second functional, once it is predicted to gain under 4 meV more in the first or 8 meV in the second, and that gain is counted. One that runs out of steps may have up to 50 meV left. The size correction (after Kumagai and Oba) uses a static permittivity of 10.3 to 10.9 by axis.", "N₂ is taken as no richer than at 1000 K and 1 bar, and all else is at 0 K.", "The remaining notes are on the crystal's structure and ground state.", "r²SCAN puts Cu's and Ag's filled d levels too high, so such a compound's gap is typically 0.6 to 1.1 eV too narrow, and can close."], "caution": "Some of these results are doubtful; see the notes after them.", "values": {"host_band_gap_eV": 1.67, "stable_charges": [0, -1], "transition_levels": [{"charges": "0/-1", "above_valence_band_eV": 0.78, "below_conduction_band_eV": 0.89}], "formation_energy_with_fermi_level_at_valence_band_top_eV": {"0": 2.23, "-1": 3.0}, "formation_energy_with_fermi_level_in_mid_gap_eV": 2.17, "growth_for_these_energies": {"favours_the_defect": "most", "chemical_potentials_from_elements_at_0_K_eV": {"N": -1.03, "S": -1.16}, "in_equilibrium_with": ["elemental Cu", "N₂ gas at 1000 K and 1 bar", "solid CuGaS₂ from the Materials Project", "solid InS from the Materials Project"]}, "unpaired_electrons": {"0": 1, "-1": 0}}, "structure": {"cell": {"a": 5.416, "c": 10.839}, "sites": [["Cu", "2a", 0, 0, 0], ["Cu", "2c", 0, 0.5, 0.25], ["In", "2b", 0, 0, 0.5], ["Ga", "2d", 0, 0.5, 0.75], ["S", "8g", 0.2342, 0.2363, 0.8685]], "relaxed_in": "r²SCAN", "starting_structure": "a calculated one from the Open Quantum Materials Database"}, "ground_state": {"method": "r²SCAN", "program": "our DFT code", "energy_above_hull_meV_per_atom": 4, "magnetic_order": "none"}, "notes_on_the_results": {"notes": ["Aligned by the mean electrostatic potential, HSE06's valence-band top lies 0.71 eV below r²SCAN's, and its conduction-band bottom 0.15 eV above r²SCAN's, whose gap is 0.81 eV with the supercell's settings. Unless it is said below, a deep level stays put while those edges move, so its depth changes by that edge's shift.", "At a charge of −1, it has 1 Ga at 1.89 Å, 2 Cu at 1.99 Å and 1 In at 2.12 Å, where S had 2 Cu at 2.31 Å, 1 Ga at 2.30 Å and 1 In at 2.48 Å. At a charge of 0, with one unpaired electron and 59% of the atoms' spin on two Cu and one N, it has 1 Ga at 1.91 Å, 2 Cu at 1.96 to 1.99 Å and 1 In at 2.13 Å, where S had 2 Cu at 2.31 Å, 1 Ga at 2.30 Å and 1 In at 2.48 Å.", "These energies put the crystal 4 meV per atom above its competing phases of other formulas, which is within the functional's error, so it is taken as level with them, which narrows the chemical potentials' range or fixes them.", "The following capture's numbers are only for information, and aren't settled, since its level may in truth be shallow. At a charge of 0 the defect can capture an electron from the conduction-band bottom, which frees 0.89 eV. The atoms then move, by 1.7 amu^½ Å in mass-weighted distance, and give 0.10 eV to phonons, so the emission peaks at 0.79 eV. Of that relaxation, 0.05 eV is the correction for the cell's size, mostly for the ions' polarisation beyond it. The motion and its forces are only those within the cell. They relax too little within the cell for the phonons' energy to be told from noise, but by a classical estimate the band is 0.17 eV wide at half its height at 300 K. As it came, that energy is 34 meV, for a Huang–Rhys factor of 2.9, which is only for information. The two states' parabolas cross 1.6 eV up, which is the classical barrier to capture without light. Any error in HSE06's gap passes into these energies.", "With the Fermi level at the valence-band top, the formation energy is 3.43 eV at a charge of +1. By these runs that charge is never stable, and in a larger cell the defect may not keep it.", "The depth of the level (0/−1) is nearly all the valence-band top's move to HSE06's and the size correction, so it may in truth be shallow. Only the nearest neighbours are listed, so longer bonds may be left out."]}, "run_times": {"this_property": ["Our DFT code, r²SCAN single point (8 atoms, 75 k-points): 11 s on 4 vCPUs (AMD EPYC).", "Our DFT code, HSE06 single point (8 atoms, 5×5×5 k-mesh): 37 s on 16 vCPUs (AMD EPYC).", "Our DFT code, r²SCAN single point with band energies (8 atoms, 128 k-points, bands at 4 k-points): 14 s on 4 vCPUs (AMD EPYC).", "Our DFT code, r²SCAN DFPT Γ-point phonons, permittivity and Born charges with their ground state (8 atoms, 245 k-points, further k-points of its own for the field's response): 67 s on 16 vCPUs (AMD EPYC).", "pydefect, finite-size charge corrections, 15 runs: 3 to 4 s each on 4 vCPUs (AMD EPYC), summing to 48 s.", "Its runs, timed or not, include those on the perfect crystal, and any on an element, but not those behind its hull of competing phases."]}}